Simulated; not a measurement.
{"formula": "Ca2In6Ga", "space_group": "Cmmm", "property": "optical response and colour of a metal", "method": {"name": "r²SCAN", "program": "dft", "known_error": "In our tests on 21 metals, its reflectance near 633 nm missed the measured one by 4 percentage points in the median, but by 19 to 28 in copper, TiN and AuAl₂, and in an earlier test by 38 in VN."}, "notes": ["The spectrum is that of independent particles, without local fields or spin–orbit coupling. The free electrons' damping isn't calculated, but taken as 0.1 eV. The transitions between bands are smeared by 0.1 eV, and their lifetimes, which would smooth peaks and dips, are left out.", "A reflectance is a flat surface's at normal incidence, and the colour is that of its mirror reflection in daylight. They and ε are means over polarisations. The film is free-standing and has that mean ε, and the sunlight is AM1.5G. The sphere is far smaller than the wavelength, and a value for a range is a mean over photon energy.", "The lowest plasmon is taken as the first energy at which ε₁ rises through zero with an ε₂ under 2, or under 5 if that zero is sharp. The strongest peak of energy loss can lie far higher. Over 8 eV ε₁ often grazes zero, so the plasmon can be many eV wide, and another zero could have counted. Its energy hasn't been tested against measurement."], "values": {"unscreened_plasma_energy_of_free_electrons_eV": 5.62, "least_unscreened_plasma_energy_over_polarisations_eV": 5.05, "polarisation_of_plasmon_and_onset": "along c", "lowest_plasmon_eV": 11.6, "interband_onset_eV": null, "reflectance_percent": {"450 nm": 74, "550 nm": 72, "633 nm": 74, "650 nm": 75}, "permittivity_at_633_nm": {"ε1": -19, "ε2": 23}, "interband_ε2": {"0.5 eV": 86, "0.75 eV": 65, "1 eV": 49, "1.25 eV": 46, "1.5 eV": 39, "2 eV": 22, "3 eV": 9.4, "5 eV": 3.3}, "plasmonic_quality_−ε1/ε2_at_633_nm": 0.81, "colour_CIELAB": {"L*": 88, "a*": 1, "b*": -1, "C*": 1}, "sunlight_absorbed_by_an_opaque_piece_percent": 25, "daylight_through_a_10_nm_film_percent": 17, "width_of_hyperbolic_range_eV": 0.0, "absorption_of_a_small_sphere_in_water_um2_per_um3": {"400 to 700 nm": 12, "700 to 1350 nm": 2.8}, "mean_interband_ε2_from_800_to_2500_nm": 55}, "structure": {"cell": {"a": 8.756, "b": 15.085, "c": 3.551}, "sites": [["Ca", "4i", 0, 0.3331, 0], ["In", "4h", 0.3302, 0, 0.5], ["In", "8q", 0.1647, 0.1646, 0.5], ["Ga", "2a", 0, 0, 0]], "relaxed_in": "r²SCAN", "starting_structure": "a calculated one from the Alexandria database"}, "ground_state": {"method": "r²SCAN", "program": "dft", "energy_above_hull_meV_per_atom": 132, "magnetic_order": "none"}, "notes_on_the_results": {"notes": ["The free electrons' plasma energy is 5.62 eV (5.1 along a, 5.1 along b and 6.6 along c). The plasmon is given for light polarised along c, where the crystal conducts best. With the transitions between bands, the lowest plasmon lies at 11.60 eV, where that polarisation's ε₁ rises through zero and ε₂, with the free electrons' part, is 0.30.", "For light polarised along c, the ε₂ of the transitions between bands is already over 1 at 0.3 eV, the lowest energy that is looked at, so no onset is given. A clear window, in which it stays under 1 just above the plasmon, is looked for only where the plasmon lies under 5 eV.", "The absorption of a small sphere of it in water has no strong, clear peak between 0.5 and 5 eV, but rises to 130 μm² per μm³ by 5 eV. The sphere's plasmon needs ε₁ near −3.5 and a small ε₂.", "The remaining notes are on the crystal's structure and ground state.", "The crystal's structure is within 0.1 Å of space group P6/mmm."]}, "run_times": {"this_property": ["r²SCAN single point with independent-particle optics (9 atoms, 240 k-points, 120-point k-mesh for the optics, 134 bands, k·p interpolation between the k-points): 2.4 min on 4 vCPUs (Intel Xeon)."]}}